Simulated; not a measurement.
{"formula": "Cu2NiO3", "space_group": "Pmmn", "property": "effective masses", "method": {"name": "r²SCAN+U without spin–orbit coupling or phonons, as the bare bands' conductivity masses, averaged over each edge's carriers at 300 K", "program": "The DFT code and BoltzTraP2 26.3.1", "known_error": "We have no test on magnets or on bands as narrow as its electrons', whose masses depend strongly on the functional and the U, and whose real carriers often hop as small polarons."}, "notes": ["A carrier's mass is the harmonic mean over directions.", "The distance to the next band is the least at one k-point, among the states within 0.1 eV of the edge.", "The moments are held in their order, which a real crystal may have lost at 300 K. Another order, even of nearly the same energy, can halve or double a heavy mass.", "These masses can depend strongly on the U, and with the same U two codes differed by a quarter in one of our tests. Real carriers in such a crystal may hop as small polarons, which are left out.", "The remaining notes are on the crystal's structure and ground state.", "r²SCAN binds monovalent Cu in oxides too weakly against divalent Cu and the metal, by about 0.1 eV for each Cu atom in our test against measurement. So it makes Cu₂O unstable against CuO and Cu, though the real one is stable.", "r²SCAN+U can choose the wrong magnetic order, or give one to a crystal that really has none."], "caution": "Some of these results are doubtful; see the notes after them.", "values": {"electron_mass_mₑ": 3.3, "electron_masses_by_direction_mₑ": {"along a": 1.5, "along b": 5.5, "along c": 15}, "electron_density_of_states_mass_mₑ": 6.8, "effective_density_of_conduction_states_at_300_K_per_cm3": 4.4e+20, "distance_to_the_next_conduction_band_of_its_spin_eV": 0.0, "hole_mass_mₑ": 2.1, "hole_masses_by_direction_mₑ": {"along a": 0.82, "along c": 6.8, "along b": 15}, "hole_density_of_states_mass_mₑ": 7.0, "effective_density_of_valence_states_at_300_K_per_cm3": 4.6e+20, "distance_to_the_next_valence_band_of_its_spin_eV": 0.0}, "structure": {"origin_choice": 2, "cell": {"a": 3.996, "b": 9.349, "c": 3.156}, "sites": [["Cu", "4e", 0.25, 0.5869, 0.1702], ["Ni", "2a", 0.25, 0.25, 0.3694], ["O", "2b", 0.25, 0.75, 0.5337], ["O", "4e", 0.25, 0.0969, 0.8837]], "relaxed_in": "r²SCAN+U (U = 2.4 eV on Ni)", "starting_structure": "a calculated one from the Open Quantum Materials Database"}, "ground_state": {"method": "r²SCAN+U", "program": "dft", "energy_above_hull_meV_per_atom": 47, "magnetic_order": "antiferromagnetic"}, "notes_on_the_results": {"notes": ["The gap of these bands, 1.23 eV, is well under HSE06's, 3.23, but HSE06 can overstate the gaps of such compounds, so either may be the nearer.", "The magnetic cell is twice as large as the crystal's primitive cell. That folds the bands, so the next band can be the same one, brought from another wavevector.", "The remaining notes are on the crystal's structure and ground state.", "The crystal has moments on Cu, which has no U, and in our tests on such compounds the gap in r²SCAN+U was typically a third of HSE06's."]}, "run_times": {"this_property": ["r²SCAN+U single point with band energies, 9 runs (24 atoms, 160 k-points, spin-polarised): from 28 s (bands at 2 k-points) to 89 s (bands at 299 k-points) on 16 vCPUs (AMD EPYC), summing to 8.4 min.", "BoltzTraP2, band interpolation and Boltzmann transport (24 atoms, 20 bands, 638 irreducible k-points): 46 s on 4 vCPUs (AMD EPYC).", "Together these used 2.3 vCPU-hours."]}}